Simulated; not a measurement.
{"formula": "Na2CeMgSe4", "space_group": "P2/m", "property": "electric field gradients and quadrupole couplings", "method": {"name": "r²SCAN+rVV10", "program": "dft", "known_error": "In our tests on 74 crystals, 83 quadrupole couplings of various elements lay typically 10% from the measured ones, and within 25% four times in five, though small ones can be far off."}, "notes": ["The gradients are for atoms at rest. Vzz is the tensor's principal value of largest size. A coupling is the size of eQVzz/h, for the isotope's tabulated quadrupole moment Q (Stone, IAEA, INDC(NDS)-0833, 2021). A site's number counts its element's sites in the structure's order.", "Spin–orbit coupling is left out, which can move the gradients at and beside Ce. In our tests it moved some heavy elements' by next to nothing, and Bi's in Bi₂Se₃ by over half.", "The remaining notes are on the crystal's structure and ground state.", "r²SCAN leaves the 4f electron of trivalent Ce at the Fermi level, which can make an insulator a metal. A partly filled 4f shell has several states in r²SCAN, and a calculation can end in one that is up to 0.1 eV per atom above the lowest."], "caution": "The crystal's structure or ground state is in some doubt; see the notes after the results.", "structure": {"cell": {"a": 6.927, "b": 4.12, "c": 7.241, "beta": 108.98}, "sites": [["Na", "1a", 0, 0, 0], ["Na", "1e", 0.5, 0.5, 0], ["Ce", "1f", 0, 0.5, 0.5], ["Mg", "1g", 0.5, 0, 0.5], ["Se", "2m", 0.2494, 0, 0.7334], ["Se", "2n", 0.2643, 0.5, 0.277]], "relaxed_in": "r²SCAN+rVV10", "starting_structure": "a calculated one from the Alexandria database"}, "values": {"sites": {"Na1": {"Vzz_1e21_V_per_m2": -0.173, "asymmetry": 0.44, "Vzz_axis": "at 44° to its shortest bond (to Se)", "isotope": "23Na", "quadrupole_coupling_size_MHz": 0.436, "highest_NQR_line_MHz": 0.225}, "Na2": {"Vzz_1e21_V_per_m2": -0.25, "asymmetry": 0.0, "Vzz_axis": "at 27° to its shortest bond (to Se)", "isotope": "23Na", "quadrupole_coupling_size_MHz": 0.629, "highest_NQR_line_MHz": 0.314}, "Ce": {"Vzz_1e21_V_per_m2": -5.59, "asymmetry": 0.79}, "Mg": {"Vzz_1e21_V_per_m2": -0.24, "asymmetry": 0.72, "isotope": "25Mg", "quadrupole_coupling_size_MHz": 1.14, "highest_NQR_line_MHz": 0.317}, "Se1": {"Vzz_1e21_V_per_m2": 1.37, "asymmetry": 0.6}, "Se2": {"Vzz_1e21_V_per_m2": -2.98, "asymmetry": 0.78}}}, "ground_state": {"method": "r²SCAN+rVV10", "program": "dft", "energy_above_hull_meV_per_atom": 16, "magnetic_order": "none"}, "notes_on_the_results": {"notes": ["The remaining notes are on the crystal's structure and ground state.", "At its size, the gap in r²SCAN+rVV10 is typically 20 to 40% too narrow, by our tests, and can be under half the real one.", "Its Ce comes out tetravalent, with no moment, which is doubtful in a compound without N, O, F or Cl: in our tests Ce was trivalent in all 30 such compounds that had a gap and a measured structure, though most of their formulas ask for that. So the real crystal, if it exists, may have moments on Ce, and then a narrower gap or none, whatever the method's usual error."]}, "run_times": {"this_property": ["r²SCAN+rVV10 single point with electric field gradients (8 atoms, 200 k-points): 44 s on 4 vCPUs (Intel Xeon)."]}}